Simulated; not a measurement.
{"formula": "Ba3Rh4In2", "space_group": "C2/m", "property": "orbital make-up of the electronic states", "method": {"name": "r²SCAN, with Löwdin's projections of the states", "program": "our DFT code", "known_error": "In our tests on 61 crystals, our DFT code and VASP agreed within 0.05 eV on a centre and 1 point on a share nine times in ten, but another choice of orbitals often changes a share by 10 to 60% of itself, and typically moves a centre by 0.1 eV, or by 0.3 for an early metal's d and 0.7 for a metal's p."}, "notes": ["Our DFT code projects the states on free atoms' orbitals, made orthogonal by Löwdin's method, and our own script averages over energy, so counts and shares are approximate.", "A shell's centre is the mean energy of the middle 80% of its filled states, over all its element's atoms, and its marks are the means around their 10% and 90% points. Its count includes its share of the bonds, so a formally empty shell has one too.", "Energies are from the Fermi level, and states are counted down to −12 eV, or −17 for Ba 5p, In 5s and In 5p. A shell may have gaps between its marks, so its centre is a mean and needn't be a level. Weight in a distant band can pull a mark far out, and the centre too.", "Densities of states are of both spins, and are converged to about 5%, except beside narrow peaks and in dips. Those at the Fermi level are averaged over about 0.1 eV, so beside a steep edge they take in its tail.", "The rest of the states lies in shells that aren't named, such as most elements' outer s, or in no orbital, as between the atoms. Most metals' empty p shells aren't projected on, so their neighbours' counts and shares take in part of that weight.", "The empty d shell of Ba is projected on for the shares, and not for the counts.", "The d shell of Ba is wide enough to take in part of the neighbours' states, so its weight at the Fermi level can be too high.", "These states are calculated without spin–orbit coupling, which would split Ba 5p and In 5p."], "values": {"filled_shells": {"Ba 5p": {"electrons_per_atom": 5.9, "centre_eV": -13.65, "lower_mark_eV": -14.0, "upper_mark_eV": -13.3}, "Rh 4d": {"electrons_per_atom": 8.6, "centre_eV": -1.86, "lower_mark_eV": -3.2, "upper_mark_eV": -0.6}, "In 5s": {"electrons_per_atom": 1.4, "centre_eV": -5.9, "lower_mark_eV": -6.8, "upper_mark_eV": -2.4}, "In 5p": {"electrons_per_atom": 2.2, "centre_eV": -2.43, "lower_mark_eV": -5.5, "upper_mark_eV": -0.6}}, "states_at_the_fermi_level_per_eV_per_atom": 0.54, "mean_states_per_eV_per_atom_in_ranges_from_the_fermi_level": {"−1.5 to 0 eV": 1.14, "−0.3 to 0 eV": 0.56, "0 to 0.3 eV": 0.64, "0 to 1.5 eV": 0.67}, "shares_at_the_fermi_level_percent": {"Rh 4d": 54, "In 5p": 18, "Ba 5d": 16, "In 5s": 1, "the rest": 10}, "states_at_the_fermi_level_per_eV_per_atom_of_its_element": {"Ba 5d": 0.26, "Rh 4d": 0.65, "In 5s": 0.032, "In 5p": 0.44}}, "structure": {"cell": {"a": 11.631, "b": 4.478, "c": 9.155, "beta": 100.14}, "sites": [["Ba", "2a", 0, 0, 0], ["Ba", "4i", 0.3704, 0, 0.6243], ["Rh", "4i", 0.0761, 0, 0.628], ["Rh", "4i", 0.2485, 0, 0.9217], ["In", "4i", 0.3312, 0, 0.2225]], "relaxed_in": "r²SCAN", "starting_structure": "a calculated one from the Alexandria database"}, "ground_state": {"method": "r²SCAN", "program": "our DFT code", "energy_above_hull_meV_per_atom": 11, "magnetic_order": "none"}, "notes_on_the_results": {"notes": ["Within 1.5 eV of the Fermi level the density of states, per eV and atom and averaged over about 0.1 eV, is highest (2.10) at −1.40 eV. Within 1.5 eV of the Fermi level it is lowest (0.53) at +0.05 eV."]}, "run_times": {"this_property": ["Our DFT code, r²SCAN single point with density of states, 2 runs (9 atoms, 324 k-points, 2,048-point k-mesh for the density of states): 44 to 66 s each on 16 vCPUs (AMD EPYC).", "Of these, the runs added for the analysis of the shells (methods run: r²SCAN) used 12 vCPU-minutes.", "Of these, the runs added for the analysis of the Fermi level (methods run: r²SCAN) used 18 vCPU-minutes.", "A calculation may also rest on runs that weren't added for it."]}}